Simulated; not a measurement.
{"formula": "Ca2Ni3Sn2", "space_group": "Pmma", "property": "relaxed structure and formation energy", "method": {"name": "r²SCAN", "program": "dft", "known_error": "On alloys and other crystals with few anions or none in our tests, it missed measured formation enthalpies by 0.05 eV per atom and volumes by 1.5% on average. Its competing phases and elements may have used any of our builds. Put on one zero, their energies agreed within 0.13 meV per atom in nine of ten, but about one magnetic run in fifty ended in another state."}, "notes": ["A learned potential took the relaxation's first steps, and DFT finished it. No distortion of lower symmetry was looked for, except any that an order of spins or orbitals brings, so the crystal may be unstable against one.", "The values with spin–orbit coupling rest on a further run, with no atom moved. All the others leave it out.", "The hull is built from a list of measured and predicted phases of these elements, in the same method. Most of those were relaxed by a learned potential and then loosely by DFT, which in a few left the potential's cell as it was.", "In our tests the cohesive energies of 22 transition metals missed by 0.4 eV per atom on average, and a compound carries its elements' errors in proportion.", "The states at the Fermi level are averaged over about 0.1 eV.", "A label such as Ca1 counts that element's sites, in the structure's order.", "The formation energy is relative to fcc Ca, ferromagnetic fcc Ni and grey Sn.", "Our list of phases has no other structure of this formula, so none was compared.", "r²SCAN puts grey tin, the reference for Sn, about 0.1 eV per atom too far below white tin, the metal (against the real difference in Mehl et al., arXiv:2010.07168). So a metal's formation energy can be about 0.1 eV too high for each Sn atom, as our fit to measured intermetallics also finds, with a wide scatter. That changes its energy above the hull only where elemental Sn is a competing phase."], "structure": {"cell": {"a": 9.292, "b": 4.248, "c": 7.27}, "sites": [["Ca", "2a", 0, 0, 0], ["Ca", "2f", 0.25, 0.5, 0.3465], ["Ni", "2e", 0.25, 0, 0.6867], ["Ni", "4j", 0.0764, 0.5, 0.6533], ["Sn", "2c", 0, 0, 0.5], ["Sn", "2f", 0.25, 0.5, 0.9121]], "relaxed_in": "r²SCAN", "before_relaxation": {"source": "a calculated one, made by putting other elements into a structure from the Materials Project or the Crystallography Open Database and relaxing it with the learned potential PET-OMat", "space_group": "Pmma", "cell": {"a": 9.408, "b": 4.245, "c": 7.282}, "sites": [["Ca", "2a", 0, 0, 0], ["Ca", "2f", 0.25, 0.5, 0.3512], ["Ni", "2e", 0.25, 0, 0.6904], ["Ni", "4j", 0.0749, 0.5, 0.659], ["Sn", "2c", 0, 0, 0.5], ["Sn", "2f", 0.25, 0.5, 0.9183]]}}, "values": {"formation_energy_eV_per_atom": -0.4, "energy_above_hull_meV_per_atom": 30, "cohesive_energy_eV_per_atom": 3.92, "band_gap_eV": 0.0, "states_at_fermi_level_per_eV_per_atom": 0.56, "unenhanced_sommerfeld_coefficient_mJ_per_K2_per_mol_of_atoms": 1.32, "density_g_per_cm3": 5.71, "volume_Å3_per_atom": 20.5, "magnetic_order": "none", "list_of_orders": [{"order": "spins opposed in all of the Ni1–Ni1 pairs at 6.51 Å (0.2 μB on Ni)", "energy_meV_per_magnetic_atom": -2.0}, {"order": "no moments", "energy_meV_per_magnetic_atom": 0}], "formation_energy_with_spin_orbit_eV_per_atom": -0.401, "band_gap_with_spin_orbit_eV": 0.0, "states_at_fermi_level_with_spin_orbit_per_eV_per_atom": 0.56, "dimensions_of_bonding": 3, "is_polar": false, "nearest_neighbours_Å": {"Ni–Sn": 2.48, "Ni–Ni": 2.64, "Ca–Ni": 2.75, "Ca–Sn": 3.16}, "neighbours": {"Ca1": "6 Sn (4 at 3.21 and 2 at 3.64 Å), 6 Ni (2 at 3.25 and 4 at 3.37 Å) and 4 Ca at 4.03 Å", "Ca2": "6 Ni (2 at 2.75, 2 at 3.03 and 2 at 3.26 Å), 5 Sn (1 at 3.16 and 4 at 3.34 Å) and 4 Ca at 4.03 Å", "Ni1": "4 Ni at 2.68 Å, 4 Sn (2 at 2.68 and 2 at 2.69 Å) and 4 Ca (2 at 3.25 and 2 at 3.26 Å)", "Ni2": "3 Sn (1 at 2.48 and 2 at 2.50 Å), 3 Ni (1 at 2.64 and 2 at 2.68 Å) and 4 Ca (1 at 2.75, 1 at 3.03 and 2 at 3.37 Å) [1 more Ni at 3.23 Å]", "Sn1": "6 Ni (4 at 2.50 and 2 at 2.69 Å) and 6 Ca (4 at 3.34 and 2 at 3.64 Å) [distorted icosahedron]", "Sn2": "4 Ni (2 at 2.48 and 2 at 2.68 Å) and 5 Ca (1 at 3.16 and 4 at 3.21 Å)"}, "lowest_mixture_of_other_formulas": [{"formula": "Ca2NiSn2", "space_group": "C2/m", "share_of_atoms": 0.714, "formation_energy_eV_per_atom": -0.602, "structure_is_from": "OQMD"}, {"formula": "Ni", "share_of_atoms": 0.286}], "energy_above_that_mixture_meV_per_atom": 30}, "notes_on_the_results": {"notes": ["The relaxed crystal is itself among the listed phases, one built by analogy with a form of Ca₂Ni₃Ge₂.", "This is the lowest state found from 14 collinear starts. The list's distances and energies, per magnetic atom, are from rougher runs with fewer k-points, on the structure relaxed from parallel spins. With the two compared states relaxed and with the full k-points, none of them keeps its moments. The atoms that count as magnetic here are 1/3 of the Ni."]}, "run_times": {"relaxation_and_ground_state": ["The learned potential PET-OMat, first guess at the structure, which DFT may not use (14 atoms): 8 s on 4 vCPUs (Intel Xeon).", "r²SCAN single point, 7 runs (14 atoms): from 16 s (120 k-points, light settings) to 31 s (144 k-points, light settings) on 4 vCPUs (AMD EPYC), summing to 2.5 min.", "r²SCAN single point, 18 runs: from 10 s (14 atoms, 120 k-points, spin-polarised, light settings) to 98 s (28 atoms, 180 k-points, spin-polarised) on 16 vCPUs, summing to 11 min.", "r²SCAN relaxation, 2 runs (14 atoms, 144 k-points, spin-polarised, 5 steps): 21 to 22 s each on 16 vCPUs (AMD EPYC).", "r²SCAN single point with band energies (14 atoms, 168 k-points, bands at 174 k-points): 15 s on 16 vCPUs (AMD EPYC).", "r²SCAN single point with density of states (14 atoms, 72 k-points, 576-point k-mesh for the density of states): 15 s on 16 vCPUs (Intel Xeon).", "r²SCAN+SOC single point with density of states (14 atoms, 72 k-points, 576-point k-mesh for the density of states): 47 s on 16 vCPUs (AMD EPYC).", "Together these used 3.7 vCPU-hours."]}}